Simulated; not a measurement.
{"formula": "Rb3RuCl7", "space_group": "P4/mbm", "property": "electric field gradients and quadrupole couplings", "method": {"name": "r²SCAN+rVV10", "program": "dft", "known_error": "In our tests on 74 crystals, none a known magnet or with a U, 83 quadrupole couplings lay typically 10% from the measured ones, but small ones can be far off, and in four salts with nearly degenerate d orbitals Fe's Mössbauer splittings were mostly 1.6 to 3 times too large."}, "notes": ["The gradients are for atoms at rest. Vzz is the tensor's principal value of largest size. A coupling is the size of eQVzz/h, for the isotope's tabulated quadrupole moment Q (Stone, IAEA, INDC(NDS)-0833, 2021). A site's number counts its element's sites in the structure's order.", "The gradients are those of the magnetic state, whose order, uneven filling of the orbitals or slight distortion can give a site a gradient or an asymmetry that the structure's symmetry forbids. Where it makes a site's atoms differ, the largest is given. An NQR line leaves out the hyperfine field of that order, which would split it.", "The remaining notes are on the crystal's structure and ground state.", "Without a U, the gap in r²SCAN+rVV10 of a compound with moments on an open d shell can be several times too narrow.", "r²SCAN+rVV10 can choose the wrong magnetic order, or give one to a crystal that really has none."], "caution": "The crystal's structure or ground state is in some doubt; see the notes after the results.", "values": {"sites": {"Rb1": {"Vzz_1e21_V_per_m2": -3.68, "asymmetry": 0.0, "isotope": "87Rb", "quadrupole_coupling_size_MHz": 11.9, "highest_NQR_line_MHz": 5.93}, "Rb2": {"Vzz_1e21_V_per_m2": 0.71, "asymmetry": 0.07, "isotope": "87Rb", "quadrupole_coupling_size_MHz": 2.28, "highest_NQR_line_MHz": 1.14}, "Ru": {"Vzz_1e21_V_per_m2": 22.3, "asymmetry": 0.04, "isotope": "101Ru", "quadrupole_coupling_size_MHz": 248, "highest_NQR_line_MHz": 74.4}, "Cl1": {"Vzz_1e21_V_per_m2": 0.27, "asymmetry": 0.0, "Vzz_axis": "along c (towards a neighbouring Rb)", "isotope": "35Cl", "quadrupole_coupling_size_MHz": 0.542, "highest_NQR_line_MHz": 0.271}, "Cl2": {"Vzz_1e21_V_per_m2": 17.4, "asymmetry": 0.36, "Vzz_axis": "at right angles to c (towards a neighbouring Ru)", "isotope": "35Cl", "quadrupole_coupling_size_MHz": 34.4, "highest_NQR_line_MHz": 17.6}, "Cl3": {"Vzz_1e21_V_per_m2": 17.4, "asymmetry": 0.11, "Vzz_axis": "towards a neighbouring Ru", "isotope": "35Cl", "quadrupole_coupling_size_MHz": 34.4, "highest_NQR_line_MHz": 17.3}}}, "structure": {"cell": {"a": 9.655, "c": 6.799}, "sites": [["Rb", "2a", 0, 0, 0], ["Rb", "4h", 0.1767, 0.6767, 0.5], ["Ru", "2d", 0, 0.5, 0], ["Cl", "2b", 0, 0, 0.5], ["Cl", "4g", 0.1713, 0.6713, 0], ["Cl", "8k", 0.3807, 0.8807, 0.2433]], "relaxed_in": "r²SCAN+rVV10", "starting_structure": "a calculated one from the Alexandria database"}, "ground_state": {"method": "r²SCAN+rVV10", "program": "dft", "energy_above_hull_meV_per_atom": 46, "magnetic_order": "antiferromagnetic"}, "notes_on_the_results": {"notes": ["By Löwdin's projections, Cl1's p orbital along the axis of Vzz holds 1.93 electrons, and the two across it 1.94 each on average; Cl2's p orbital along the axis of Vzz holds 1.61 electrons, and the two across it 1.93 each on average; Cl3's p orbital along the axis of Vzz holds 1.62 electrons, and the two across it 1.92 each on average. These counts move charge from anions to cations, so they compare only between sites with like neighbours, and to about 0.03 electron. In our tests such counts followed large changes of a gradient, but not always those of about 10%.", "The remaining notes are on the crystal's structure and ground state.", "The ground state leaves out spin–orbit coupling, which is strong on Ru, and can change or remove the moments, and with them the order and any gap."]}, "run_times": {"this_property": ["r²SCAN+rVV10 single point with electric field gradients (44 atoms, 36 k-points, spin-polarised): 97 s on 16 vCPUs (Intel Xeon).", "r²SCAN+rVV10 single point (44 atoms, 36 k-points, spin-polarised): 3.3 min on 16 vCPUs (Intel Xeon).", "Together these used 79 vCPU-minutes."]}}